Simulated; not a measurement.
{"formula": "C4H16Br6N2Sn", "space_group": "Pnnm", "property": "Mössbauer parameters", "of": {"nucleus": "119Sn"}, "method": {"name": "r²SCAN+rVV10", "program": "dft", "known_error": "In our tests its isomer shifts missed 27 measured ones by 0.12 mm/s on average, and its splittings were typically a quarter off, and too large for tin(II)."}, "notes": ["The parameters are for atoms at rest. Velocities are for the γ ray of 23.87 keV. The splitting has the sign of eQVzz, for the excited level's tabulated quadrupole moment Q of −132 mb (Stone, IAEA, INDC(NDS)-0833, 2021).", "The isomer shift is against CaSnO₃ or SnO₂, from the density at the nucleus by a straight line that is fitted to the measured shifts of 27 sites. How well it ranks similar crystals hasn't been tested.", "Spin–orbit coupling is left out, which can move the gradients at and beside Sn. In our tests it moved some heavy elements' by next to nothing, and Bi's in Bi₂Se₃ by over half.", "The remaining notes are on the crystal's structure and ground state.", "In a crystal of molecules, the gap in r²SCAN+rVV10 was typically 35 to 45% narrower than by G₀W₀ in our tests."], "values": {"sites": {"Sn": {"isomer_shift_mm_per_s": 1.02, "quadrupole_splitting_mm_per_s": 0.02, "Vzz_1e21_V_per_m2": -0.24, "asymmetry": 0.35, "Vzz_axis": "towards a neighbouring Br"}}}, "structure": {"cell": {"a": 7.461, "b": 14.633, "c": 7.469}, "sites": [["N", "4g", 0.3188, 0.3668, 0], ["H", "4g", 0.0628, 0.4266, 0], ["H", "4g", 0.445, 0.7105, 0], ["H", "8h", 0.0806, 0.3213, 0.1195], ["H", "8h", 0.1417, 0.9044, 0.3907], ["H", "8h", 0.1286, 0.7397, 0.3809], ["Sn", "2a", 0, 0, 0], ["C", "4g", 0.1207, 0.3585, 0], ["C", "4g", 0.4117, 0.2772, 0], ["Br", "4g", 0.1856, 0.848, 0], ["Br", "8h", 0.21, 0.0664, 0.2495]], "relaxed_in": "r²SCAN+rVV10", "starting_structure": "a calculated one from the Materials Project"}, "ground_state": {"method": "r²SCAN+rVV10", "program": "dft", "energy_above_hull_meV_per_atom": 61, "magnetic_order": "none"}, "notes_on_the_results": {"notes": ["By Löwdin's projections, Sn's valence shell holds 1.17 s and 1.90 p electrons, of which the p orbital along the axis of Vzz holds 0.63 electrons, and the two across it 0.63 each on average. These counts move charge from anions to cations, so they compare only between sites with like neighbours, and to about 0.03 electron. In our tests an imbalance of under 0.2 electron followed the gradient poorly. In a few test crystals an s electron was worth about +3.6 mm/s of shift, and a p electron −0.4."]}, "run_times": {"this_property": ["r²SCAN+rVV10 single point with electric field gradients (58 atoms, 48 k-points): 22 s on 16 vCPUs (AMD EPYC).", "r²SCAN+rVV10 single point (58 atoms, 48 k-points): 27 s on 16 vCPUs (AMD EPYC).", "Together these used 13 vCPU-minutes."]}}